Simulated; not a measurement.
{"formula": "Hf3CSe3", "space_group": "P2_1/m", "property": "plasma frequency and Fermi velocity", "method": {"name": "r²SCAN", "program": "The DFT code and BoltzTraP2 26.3.1", "known_error": "In our tests on 28 metals, its plasma frequencies missed the measured ones by 13% in the median and were mostly too high, most of all in the magnets Fe and FeSn, at 1.7 and 2.6 times the measured."}, "notes": ["BoltzTraP2 interpolated the bands from 4218 irreducible k-points. The sums over the Fermi surface are at 300 K, without spin–orbit coupling. The plasma frequency is Drude's, unscreened. All electrons are taken to have one mean free path λ, which isn't calculated. Correlations that make electrons heavier are left out."], "caution": "Some of these results are doubtful; see the notes after them.", "values": {"plasma_frequency_eV": 2.18, "rms_fermi_velocity_1e5_m_per_s": 4.14, "resistivity_times_mean_free_path_1e-16_ohm_m2": 48.1, "lowest_plasma_frequency_eV": 0.67, "highest_plasma_frequency_eV": 3.58, "resistivity_times_mean_free_path_along_best_axis_1e-16_ohm_m2": 18.6, "resistivity_times_mean_free_path_along_worst_axis_1e-16_ohm_m2": 363}, "structure": {"cell": {"a": 7.443, "b": 3.553, "c": 10.285, "beta": 90.93}, "sites": [["Hf", "2e", 0.0946, 0.25, 0.3929], ["Hf", "2e", 0.1172, 0.25, 0.8415], ["Hf", "2e", 0.6818, 0.25, 0.3795], ["C", "2e", 0.119, 0.25, 0.6217], ["Se", "2e", 0.141, 0.25, 0.1267], ["Se", "2e", 0.6199, 0.25, 0.6317], ["Se", "2e", 0.6256, 0.25, 0.1272]], "relaxed_in": "r²SCAN", "starting_structure": "a calculated one from the Alexandria database"}, "ground_state": {"method": "r²SCAN", "program": "dft", "energy_above_hull_meV_per_atom": 29, "magnetic_order": "none"}, "notes_on_the_results": {"notes": ["The plasma frequency is 3.58 eV along b, 0.97 at 9° from the normal to the ab plane and 0.67 at 9° from a, with a root mean square of 2.18. On their own k-mesh, these sums have 0.21 states per eV and atom at the Fermi level.", "The resistivity times λ is 18.6 × 10⁻¹⁶ Ω m² along b, 171 at 7° from the normal to the ab plane and 363 at 7° from a, with a harmonic mean of 48.1.", "Its free electrons move almost only along one direction. Such a metal often opens a gap by a Peierls distortion, which needs a larger cell or less symmetry than the relaxation allows."]}, "run_times": {"this_property": ["r²SCAN single point with band energies, 11 runs (14 atoms, 168 k-points): from 27 s (bands at 84 k-points) to 2.9 min (bands at 1,406 k-points) on 16 vCPUs (Intel Xeon), summing to 14 min.", "BoltzTraP2, band interpolation and Boltzmann transport, 4 runs (14 atoms, 4 bands): from 2 s (84 irreducible k-points) to 9 s (1,534 irreducible k-points) on 4 vCPUs (AMD EPYC), summing to 17 s.", "BoltzTraP2, band interpolation and Boltzmann transport (14 atoms, 4 bands, 4,218 irreducible k-points): 40 s on 32 vCPUs (AMD EPYC).", "Together these used 4.2 vCPU-hours."]}}